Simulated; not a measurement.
{"formula": "Al2Se2S", "space_group": "Imm2", "property": "lattice thermal conductivity", "of": {"temperature_K": 300}, "method": {"name": "the phonons' Boltzmann equation with three-phonon, four-phonon and isotope scattering, and wave-like tunnelling between branches, on forces from r²SCAN+rVV10", "program": "The DFT code, phono3py 4.13 and FourPhonon 1.3, with our own scripts for the force constants", "known_error": "In our test of r²SCAN near 300 K on 44 crystals that are bonded in three dimensions, it lay typically 13% above single crystals' measured values and 50% above polycrystals', and one in ten was off by a factor of 2."}, "notes": ["The conductivity is a mean over directions, for the perfect lattice as it is at 0 K, whether or not that survives to this temperature.", "The force constants were fitted to the forces in 218 randomly displaced supercells, with Born charges found by perturbation theory with r²SCAN.", "The strongest bonds set the cubic forces' share, which says little of a loosely held atom.", "The carriers' medians are weighted by the heat that each mode carries, and that of the free path needn't be the product of the other two. These medians follow whichever modes still carry the heat, so more scattering can raise them.", "The carriers' speed along a direction is only its part that way, and the figures that name no direction are of the mean.", "Branches are counted from the lowest at each wavevector.", "The phonons' mesh has 2,210 wavevectors, and a listed mode's share of the heat is that of all its equivalent wavevectors together. The modes nearest Γ also stand for the longer waves that the mesh misses, so their shares, and those of the lowest frequencies, depend on the mesh.", "The grains' walls are taken to scatter every phonon. The values by axis within one grain include tunnelling.", "The crystal is taken as perfectly ordered, and any mixing of its elements on one kind of site, as in a solid solution, would usually lower the conductivity, and greatly if their masses differ widely.", "Wavevectors q are in the reciprocal axes of the conventional cell. After ≡ comes the shortest equivalent one.", "The remaining notes are on the crystal's structure and ground state.", "The gap in r²SCAN+rVV10 is typically 20 to 30% too narrow, by our tests."], "caution": "Some of these results are doubtful; see the notes after them.", "values": {"conductivity_W_per_m_K": 13, "conductivity_by_axis_W_per_m_K": {"a": 20, "b": 10, "c": 8.9}, "isotopically_pure_conductivity_W_per_m_K": 14, "conductivity_in_100_nm_grains_W_per_m_K": 7.3, "conductivity_by_axis_within_one_100_nm_grain_W_per_m_K": {"a": 12, "b": 5.5, "c": 4.8}, "frequency_below_which_heat_is_carried_in_100_nm_grains_cm-1": {"50%": 73, "90%": 138}, "percent_of_heat_by_the_lowest_three_branches_in_100_nm_grains": 74, "lattice_thermal_diffusivity_mm2_per_s": 8.5, "isochoric_heat_capacity_MJ_per_m3_K": 1.53, "heat_carriers": {"median_free_path_nm": 74, "median_speed_km_per_s": 2.4, "median_lifetime_ps": 26, "percent_of_heat_capacity_that_carries_half_the_heat": 2.6}, "heat_carriers_along_the_best_direction": {"median_speed_km_per_s": 2.1, "median_lifetime_ps": 25, "percent_of_heat_capacity_that_carries_half_the_heat": 2.0}, "heat_carriers_along_the_worst_direction": {"median_speed_km_per_s": 1.6, "median_lifetime_ps": 31, "percent_of_heat_capacity_that_carries_half_the_heat": 1.1}, "frequency_below_which_heat_is_carried_cm-1": {"50%": 60, "90%": 119}, "percent_of_heat_by_frequency_cm-1": {"0 to 20": 8, "20 to 40": 22, "40 to 60": 21, "60 to 80": 22, "80 to 100": 12, "100 to 120": 6, "120 to 140": 4, "140 to 160": 3, "over 160": 3}, "percent_of_heat_by_branch": {"1": 31, "2": 30, "3": 23, "4": 4, "5": 3, "6": 4, "7 to 15": 5}, "modes_that_carry_the_most_heat": [{"branch": 3, "at": "q = (1/17, 1/5, 1/13)", "equivalent_wavevectors": 8, "frequency_cm-1": 39, "speed_km_per_s": 4.1, "lifetime_ps": 56, "percent_of_heat": 1.4}, {"branch": 3, "at": "q = (1/17, 0, 0)", "equivalent_wavevectors": 2, "frequency_cm-1": 28, "speed_km_per_s": 5.2, "lifetime_ps": 100, "percent_of_heat": 1.3}, {"branch": 3, "at": "q = (0, 0, 1/13)", "equivalent_wavevectors": 2, "frequency_cm-1": 18, "speed_km_per_s": 3.7, "lifetime_ps": 210, "percent_of_heat": 1.1}, {"branch": 1, "at": "q = (1/17, 1/5, 1/13)", "equivalent_wavevectors": 8, "frequency_cm-1": 21, "speed_km_per_s": 2.5, "lifetime_ps": 120, "percent_of_heat": 1.1}, {"branch": 2, "at": "q = (1/17, 1/5, 1/13)", "equivalent_wavevectors": 8, "frequency_cm-1": 31, "speed_km_per_s": 3.5, "lifetime_ps": 61, "percent_of_heat": 1.1}, {"branch": 3, "at": "q = (1/17, 1/5, 0)", "equivalent_wavevectors": 4, "frequency_cm-1": 32, "speed_km_per_s": 4.1, "lifetime_ps": 66, "percent_of_heat": 0.9}, {"branch": 3, "at": "q = (1/17, 0, 1/13)", "equivalent_wavevectors": 4, "frequency_cm-1": 34, "speed_km_per_s": 4.9, "lifetime_ps": 49, "percent_of_heat": 0.9}, {"branch": 3, "at": "q = (0, 1/5, 1/13)", "equivalent_wavevectors": 4, "frequency_cm-1": 37, "speed_km_per_s": 4.7, "lifetime_ps": 50, "percent_of_heat": 0.9}], "heat_capacity_weighted_anharmonic_linewidth_percent_of_frequency": 0.77, "cubic_forces_at_classical_thermal_displacements_percent_of_harmonic": 17, "four_phonon_percent_of_heat_carrying_phonons_scattering": 11, "tunnelling_percent_of_conductivity": 0}, "structure": {"cell": {"a": 3.814, "b": 11.353, "c": 5.498}, "sites": [["Al", "4d", 0, 0.1558, 0], ["Se", "4d", 0, 0.3386, 0.2267], ["S", "2a", 0, 0, 0.2333]], "relaxed_in": "r²SCAN+rVV10", "starting_structure": "a calculated one, made by putting other elements into a structure from the Materials Project or the Crystallography Open Database and relaxing it with the learned potential PET-OMat"}, "ground_state": {"method": "r²SCAN+rVV10", "program": "dft", "energy_above_hull_meV_per_atom": 19, "magnetic_order": "none"}, "notes_on_the_results": {"notes": ["The conductivity would be 16% higher without four-phonon scattering, and 3% lower in the relaxation-time approximation.", "Our own correction for the longest sound waves, which phono3py's mesh samples poorly, gives 7% of the conductivity.", "By the fitted force constants, the lowest optical mode at Γ is 95 cm⁻¹, moving the atoms mostly along a, with 87% of its kinetic energy on S and 11% on Se; and the lowest mode of the waves that double the cell, at the zone-boundary point q = (0, 0, 1) ≡ (0, 1, 0), is 38 cm⁻¹, moving the atoms mostly along a, with 76% of its kinetic energy on Se and 24% on Al. Under 40 cm⁻¹ the fit can be off by tens of cm⁻¹, and can hide a weak instability. A mode can be low because its atoms are heavy, so these shares needn't show which atom is held most loosely.", "A separate calculation of its harmonic spectrum, by frozen waves, found no imaginary mode at its own wavevectors."]}, "run_times": {"this_property": ["Drawing of randomly displaced supercells: 2 s on 4 vCPUs (AMD EPYC).", "r²SCAN+rVV10 single point, 76 runs: from 5 s (25 atoms, 15 k-points) to 18 s (30 atoms, 3×3×3 k-mesh) on 16 vCPUs (AMD EPYC), summing to 11 min.", "r²SCAN+rVV10 single point, 146 runs: from 10 s (20 atoms, 12 k-points) to 26 s (30 atoms, 2×2×2 k-mesh) on 4 vCPUs (AMD EPYC), summing to 40 min.", "r²SCAN DFPT permittivity and Born charges with their ground state (5 atoms, 128 k-points, further k-points of its own for the field's response): 52 s on 4 vCPUs (Intel Xeon).", "phono3py and FourPhonon, phonon Boltzmann transport with three-phonon scattering and randomly sampled four-phonon processes, after a fit of force constants to given forces (5 atoms, 2,210 three-phonon q-points): 5.1 min on 16 vCPUs (AMD EPYC).", "Together these used 7.2 vCPU-hours."]}}